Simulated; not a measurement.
{"formula": "CaBr2·6H2O", "space_group": "P321", "property": "point defect", "of": {"defect": "Cl on O's site", "site": ["O", "3e", 0.3015, 0, 0]}, "method": {"name": "HSE06 supercell at one k-point, with the atoms held where r²SCAN+rVV10 left them after a search in PBEsol, and corrected for its size", "program": "VASP 6.6.1, with our DFT code for the band gap and the permittivities, and pydefect 0.10.1 for the correction"}, "notes": ["Charges from +1 to −1 were calculated, in a supercell of 126 atoms whose images lie 11.2 Å apart. There, at one mean-value k-point, away from Γ, VASP relaxed twelve defect structures with PBEsol, and then, with r²SCAN+rVV10, the best at each charge that the defect held. A relaxation stops, often at its first step in the second functional, once it is predicted to gain under 4 meV more in the first or 8 meV in the second, and that gain is counted. One that runs out of steps may have up to 50 meV left. The size correction (after Kumagai and Oba) uses a static permittivity of 5.4 to 9.3 by axis. Of two sites it is on the one that is lowest at a charge of +1, by 0.31 eV in PBEsol. Its other charges were started only there, and on another site its levels may differ.", "Only the nearest neighbours are listed, so longer bonds may be left out.", "The remaining notes are on the crystal's structure and ground state.", "The gap in r²SCAN+rVV10 is typically 20 to 30% too narrow, by our tests."], "caution": "Some of these results are doubtful; see the notes after them.", "structure": {"cell": {"a": 8.053, "c": 3.903}, "sites": [["Ca", "1a", 0, 0, 0], ["O", "3e", 0.3015, 0, 0], ["O", "3f", 0.7952, 0, 0.5], ["H", "6g", 0.0968, 0.4229, 0.0984], ["H", "6g", 0.1097, 0.7759, 0.5286], ["Br", "2d", "1/3", "2/3", 0.4447]], "relaxed_in": "r²SCAN+rVV10", "starting_structure": "a measured one from the Crystallography Open Database"}, "values": {"host_band_gap_eV": 5.37, "stable_charges": [1, -1], "transition_levels": [{"charges": "+1/-1", "above_valence_band_eV": 2.13, "below_conduction_band_eV": 3.24}]}, "ground_state": {"method": "r²SCAN+rVV10", "program": "our DFT code", "energy_above_hull_meV_per_atom": 0, "magnetic_order": "none"}, "notes_on_the_results": {"notes": ["VASP then ran HSE06 on three of the defect's structures and on the perfect cell, with the atoms held. Those are the states that were stable in r²SCAN or might become so, and the hybrid hasn't tested any other charge. The valence-band top is the perfect cell's highest level, moved by r²SCAN's step from its k-point to the true top, and the gap of 5.4 eV is HSE06's by our DFT code.", "As the Fermi level rises through the gap, the defect's charge goes from +1 to −1. (+1/−1) lies 2.13 eV above the valence-band top and 3.24 eV below the conduction-band bottom. It takes more than one electron at once (negative U), and there the charge 0 lies 0.98 eV higher.", "Counting from the valence-band top, the study from r²SCAN+rVV10's energies, in the same gap, has (+1/−1) at 1.99 eV.", "At a charge of +1, it has 2 H at 1.63 to 1.70 Å, where O had 2 H at 0.97 Å, and lies 0.3 Å off the site, and 2 H atoms have moved 0.9 Å away from the defect's site. At a charge of −1, it has 6 H at 2.17 to 2.70 Å and 1 Ca at 2.71 Å, where O had 2 H at 0.97 Å and 1 Ca at 2.43 Å, and 2 H atoms have moved 2.0 to 2.1 Å away from the defect's site.", "At a charge of −1 at least one starting structure didn't settle, or rearranged the whole cell, and is left out.", "HSE06 often makes so wide a gap too narrow, by a few tenths of an eV or, in the widest, by over 2 eV, so levels may lie further from one edge or both than is given, and one just inside the true gap may be missed.", "The remaining notes are on the crystal's structure and ground state.", "Its volume ends 5% smaller than in the measured structure from which it began. The calculation leaves out thermal and zero-point expansion."], "on_the_method": {"known_error": "Twenty donors' levels were 0.13 eV from measured ones on average, but the eight deeper than 0.1 eV were 0.3 off and the worst 1.2."}}, "run_times": {"this_property": ["Our DFT code, r²SCAN single point, 2 runs (21 atoms): 8 s (45 k-points) and 10 s (250 k-points) on 4 vCPUs (AMD EPYC).", "Our DFT code, r²SCAN single point with band energies (21 atoms, 45 k-points, bands at 71 k-points): 7 s on 16 vCPUs (AMD EPYC).", "Our DFT code, r²SCAN single point with band energies (21 atoms, 45 k-points, bands at 4 k-points): 9 s on 4 vCPUs (AMD EPYC).", "Our DFT code, HSE06 single point (21 atoms, 36 k-points): 20 s on 16 vCPUs (Intel Xeon).", "Our DFT code, r²SCAN single point with band energies (21 atoms, 128 k-points, bands at 4 k-points): 12 s on 4 vCPUs (AMD EPYC).", "Our DFT code, r²SCAN DFPT Γ-point phonons, permittivity and Born charges with their ground state (21 atoms, 45 k-points, further k-points of its own for the field's response): 29 s on 16 vCPUs (AMD EPYC).", "pydefect, finite-size charge corrections, 16 runs: 2 to 4 s each on 4 vCPUs, summing to 45 s.", "Its runs, timed or not, include those on the perfect crystal, and the semilocal search for the defect's structures."]}}